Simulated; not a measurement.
{"formula": "Ta3WSe2S6", "space_group": "Imm2", "property": "Bader charges", "method": {"name": "r²SCAN+rVV10, with Bader's analysis of the density", "program": "our DFT code", "known_error": "In our tests on over 100 crystals, our DFT code's and VASP's mean charges of an element differed by 0.01 e in the median, and by about 0.3 e at most, in perchlorates, where our DFT code's match a calculation with all the electrons."}, "notes": ["Sites are numbered by element in the order of the structure's list, and are given only where an element's atoms differ by 0.05 e or more.", "A Bader charge is not an oxidation state: in a salt it's usually smaller, and in an alloy it also counts how the atoms share the space.", "Our own script averages the atoms' charges, and gives any maximum of the density on a bond between two like atoms of a non-metal or metalloid to those atoms.", "Electrons between the atoms, as in an electride, count as an atom's unless the density has a maximum there.", "The values leave out spin–orbit coupling.", "The remaining notes are on the crystal's structure and ground state.", "The magnetic orders were compared without spin–orbit coupling, which is strong on Ta, and can change which is lowest.", "r²SCAN+rVV10 can give a metal moments that are too large, or that the real one lacks, and can choose the wrong order."], "values": {"mean_charges_e": {"Ta": 1.78, "W": 1.47, "Se": -0.75, "S": -0.89}, "charges_of_unlike_sites_e": {"Ta1": 1.89, "Ta2": 1.73, "S1": -0.82, "S2": -0.96, "S3": -0.88}, "mean_basin_volumes_Å3": {"Ta": 12.8, "W": 13.6, "Se": 25.0, "S": 22.6}}, "structure": {"cell": {"a": 3.324, "b": 24.84, "c": 5.748}, "sites": [["Ta", "2a", 0, 0, 0], ["Ta", "4d", 0, 0.2499, 0.0079], ["W", "2b", 0, 0.5, 0.0078], ["Se", "4d", 0, 0.3198, 0.6754], ["S", "4d", 0, 0.0607, 0.3428], ["S", "4d", 0, 0.1885, 0.6752], ["S", "4d", 0, 0.438, 0.3337]], "relaxed_in": "r²SCAN+rVV10", "starting_structure": "a calculated one, made by putting other elements into a structure from the Materials Project or the Crystallography Open Database and relaxing it with the learned potential PET-OMat"}, "ground_state": {"method": "r²SCAN+rVV10", "program": "our DFT code", "energy_above_hull_meV_per_atom": 19, "magnetic_order": "antiferromagnetic"}, "run_times": {"this_property": ["Our DFT code, r²SCAN+rVV10 single point with Bader charges (24 atoms, 324 k-points, spin-polarised): 7.7 min on 16 vCPUs (AMD EPYC)."]}}